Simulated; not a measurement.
{"formula": "NbRuTe2", "space_group": "P2_1/c", "property": "relaxed structure and formation energy", "method": {"name": "r²SCAN+rVV10", "program": "dft", "known_error": "On layered crystals in our tests, it missed measured formation enthalpies by 0.08 eV per atom and volumes by 1.9% on average. Its competing phases and elements may have used any of our builds. Put on one zero, their energies agreed within 0.13 meV per atom in nine of ten, but about one magnetic run in fifty ended in another state."}, "notes": ["A learned potential took the relaxation's first steps, and DFT finished it. No distortion of lower symmetry was looked for, except any that an order of spins or orbitals brings, so the crystal may be unstable against one.", "The values with spin–orbit coupling rest on a further run, with no atom moved. All the others leave it out.", "The hull is built from a list of measured and predicted phases of these elements, in the same method. Most of those were relaxed by a learned potential and then loosely by DFT, which in a few left the potential's cell as it was.", "In our tests the cohesive energies of 22 transition metals missed by 0.4 eV per atom on average, and a compound carries its elements' errors in proportion.", "The states at the Fermi level are averaged over about 0.1 eV.", "A label such as Te1 counts that element's sites, in the structure's order.", "The formation energy is relative to hcp Ru, bcc Nb and trigonal Te."], "values": {"formation_energy_eV_per_atom": -0.357, "energy_above_hull_meV_per_atom": 94, "cohesive_energy_eV_per_atom": 4.98, "band_gap_eV": 0.0, "states_at_fermi_level_per_eV_per_atom": 0.84, "unenhanced_sommerfeld_coefficient_mJ_per_K2_per_mol_of_atoms": 1.98, "density_g_per_cm3": 7.81, "volume_Å3_per_atom": 23.89, "magnetic_order": "none", "formation_energy_with_spin_orbit_eV_per_atom": -0.351, "band_gap_with_spin_orbit_eV": 0.0, "states_at_fermi_level_with_spin_orbit_per_eV_per_atom": 0.84, "dimensions_of_bonding": 2, "is_polar": false, "nearest_neighbours_Å": {"Ru–Ru": 2.55, "Ru–Te": 2.61, "Ru–Nb": 2.66}, "neighbours": {"Ru": "1 Ru at 2.55 Å, 4 Te (1 at 2.61, 2 at 2.68 and 1 at 2.74 Å) and 4 Nb at 2.66 to 2.93 Å", "Nb": "4 Ru at 2.66 to 2.93 Å, 5 Te at 2.85 to 3.01 Å and 3 Nb (1 at 3.09 and 2 at 3.35 Å)", "Te1": "2 Ru at 2.68 and 2.74 Å and 3 Nb (1 at 2.85, 1 at 2.88 and 1 at 2.95 Å)", "Te2": "2 Ru at 2.61 and 2.68 Å and 2 Nb at 2.86 and 3.01 Å"}, "lowest_mixture_of_other_formulas": [{"formula": "Nb3Te4", "space_group": "P6_3/m", "share_of_atoms": 0.417, "formation_energy_eV_per_atom": -0.561, "structure_is_from": "the Materials Project"}, {"formula": "RuTe2", "space_group": "Pnnm", "share_of_atoms": 0.393, "formation_energy_eV_per_atom": -0.413, "structure_is_from": "the Materials Project"}, {"formula": "Nb3Ru5", "space_group": "Pbam", "share_of_atoms": 0.191, "formation_energy_eV_per_atom": -0.285, "structure_is_from": "our own calculations"}], "energy_above_that_mixture_meV_per_atom": 94}, "structure": {"cell": {"a": 8.324, "b": 6.33, "c": 8.11, "beta": 116.58}, "sites": [["Ru", "4e", 0.1089, 0.1551, 0.0566], ["Nb", "4e", 0.0267, 0.5331, 0.8249], ["Te", "4e", 0.2358, 0.7473, 0.6611], ["Te", "4e", 0.3227, 0.2488, 0.411]], "relaxed_in": "r²SCAN+rVV10", "before_relaxation": {"source": "a calculated one from the Alexandria database", "space_group": "P2_1/c", "cell": {"a": 8.547, "b": 6.376, "c": 8.182, "beta": 116.91}, "sites": [["Ru", "4e", 0.109, 0.1544, 0.0573], ["Nb", "4e", 0.026, 0.532, 0.8244], ["Te", "4e", 0.2312, 0.7484, 0.6619], ["Te", "4e", 0.3174, 0.2486, 0.4118]]}}, "notes_on_the_results": {"notes": ["Through its 4 Te, Ru shares edges with 1 Ru and 4 Nb, and corners with 2 Ru (Ru–Te–Ru 106°) and 2 Nb. Through its 5 Te, Nb shares edges with 4 Ru and 3 Nb, and corners with 2 Ru and 2 Nb (Nb–Te–Nb 115°).", "The strongest bonds, judged by their lengths, form layers, and the shortest contact between those is Te–Te at 3.76 Å.", "Another structure of this formula, one built by analogy with a form of FeNbTe₂, in space group Pmna, lies 27 meV per atom above the crystal.", "No lower state came from starting with parallel or opposed spins."]}, "run_times": {"relaxation_and_ground_state": ["The learned potential PET-MAD, first guess at the structure, which DFT may not use (16 atoms): 12 s on 4 vCPUs (AMD EPYC).", "r²SCAN+rVV10 single point, 17 runs: from 5 s (16 atoms, 100 k-points, light settings) to 76 s (32 atoms, 45 k-points, spin-polarised, light settings) on 16 vCPUs, summing to 7.0 min.", "r²SCAN+rVV10 relaxation, 2 runs (16 atoms): 14 s (240 k-points, 2 steps) and 46 s (96 k-points, 10 steps) on 16 vCPUs.", "r²SCAN+rVV10 single point with band energies (16 atoms, 120 k-points, bands at 191 k-points): 26 s on 16 vCPUs (AMD EPYC).", "r²SCAN+rVV10 single point with density of states (16 atoms, 75 k-points, 600-point k-mesh for the density of states): 16 s on 16 vCPUs (AMD EPYC).", "r²SCAN+rVV10+SOC single point with density of states (16 atoms, 75 k-points, 600-point k-mesh for the density of states): 59 s on 16 vCPUs (AMD EPYC).", "Together these used 2.6 vCPU-hours."]}}